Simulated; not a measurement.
{"formula": "BPO4", "space_group": "I-4", "property": "relaxed structure and formation energy", "method": {"name": "r²SCAN", "program": "dft", "known_error": "On oxides and halides in our tests, it missed measured formation enthalpies by 0.07 eV per atom and volumes by 1% on average. Its competing phases and elements may have used one too. Put on one zero, their energies agreed within 0.13 meV per atom in nine of ten, but about one magnetic run in fifty ended in another state."}, "notes": ["A learned potential took the relaxation's first steps, and DFT finished it. No distortion of lower symmetry was looked for, except any that an order of spins or orbitals brings, so the crystal may be unstable against one.", "The hull is built from a list of measured and predicted phases of these elements, in the same method. Most of those were relaxed by a learned potential and then loosely by DFT, which in a few left the potential's cell as it was.", "The gap in r²SCAN is typically 20 to 30% too narrow, by our tests."], "structure": {"cell": {"a": 4.351, "c": 6.66}, "sites": [["B", "2a", 0, 0, 0], ["P", "2c", 0, 0.5, 0.25], ["O", "8g", 0.1387, 0.2414, 0.1231]], "relaxed_in": "r²SCAN", "before_relaxation": {"source": "a measured one from the Crystallography Open Database", "space_group": "I-4", "cell": {"a": 4.332, "c": 6.64}, "sites": [["B", "2a", 0, 0, 0], ["P", "2c", 0, 0.5, 0.25], ["O", "8g", 0.138, 0.24, 0.119]]}}, "values": {"formation_energy_eV_per_atom": -2.48, "energy_above_hull_meV_per_atom": 0, "cohesive_energy_eV_per_atom": 5.97, "band_gap_eV": 8.26, "gap_is_direct": false, "least_direct_gap_eV": 8.47, "density_g_per_cm3": 2.79, "volume_Å3_per_atom": 10.51, "magnetic_order": "none", "dimensions_of_bonding": 3, "is_polar": false, "nearest_neighbours_Å": {"B–O": 1.46, "P–O": 1.53}, "neighbours": {"B": "4 O at 1.46 Å", "P": "4 O at 1.53 Å", "O": "1 B at 1.46 Å and 1 P at 1.53 Å (B–O–P 132°)"}, "lowest_mixture_of_other_formulas": [{"formula": "P2O5", "space_group": "Pnma", "share_of_atoms": 0.583, "formation_energy_eV_per_atom": -2.118, "structure_is_from": "the Materials Project"}, {"formula": "B2O3", "space_group": "P3_121", "share_of_atoms": 0.417, "formation_energy_eV_per_atom": -2.544, "structure_is_from": "the Materials Project"}], "energy_above_that_mixture_meV_per_atom": -185}, "measured": ["Measured at an unlisted temperature: a = 4.332 Å and c = 6.640 Å (Zeitschrift für Physikalische Chemie, Abteilung B: Chemie der Elementarprozesse, Aufbau der Materie 24, 215, 1934; COD 1010299). Cells that old were often given in kX units, and so may be 0.2% too short. The relaxed volume is 1.2% larger. In the measured cell, the relaxed fractional coordinates put every atom within 0.03 Å of its measured place.", "The measured bulk modulus is 56 ± 3 GPa, from lattice parameters under pressure (quoted by Cairns and Goodwin, Physical Chemistry Chemical Physics, 2015).", "The measured mean linear thermal expansion is 9.4 × 10⁻⁶/K, a third of the volume's coefficient, from 298 to 1,173 K, by x-ray diffraction (Achary and Tyagi, Journal of Solid State Chemistry, 2004).", "The measured linear thermal expansion is 2.1 × 10⁻⁶/K, along c, from 298 to 1,173 K, by x-ray diffraction (Achary and Tyagi, Journal of Solid State Chemistry, 2004). Expansion usually quickens as a crystal warms, so a value that takes in higher temperatures tends to lie above the one at 300 K.", "The measured linear thermal expansion is 12.9 × 10⁻⁶/K, in the basal plane, from 298 to 1,173 K, by x-ray diffraction (Achary and Tyagi, Journal of Solid State Chemistry, 2004). Expansion usually quickens as a crystal warms, so a value that takes in higher temperatures tends to lie above the one at 300 K.", "The measured refractive index is 1.612, for light of 400 nm polarised along c (quoted by Kang et al., Physica Status Solidi (RRL) – Rapid Research Letters, 2018).", "The measured refractive index is 1.606, for light of 400 nm polarised in the basal plane (quoted by Kang et al., Physica Status Solidi (RRL) – Rapid Research Letters, 2018).", "The measured isotropic chemical shift of its P atoms is −29.6 ppm, relative to 85% H₃PO₄ (quoted by Broom et al., Dalton Transactions, 2017).", "Measured: density 2.804 g/cm³ (tetragonal, X-ray density, grown by chemical transport).", "Measured: density 2.807 g/cm³ (tetragonal, X-ray density, hydrothermally grown).", "Measured: volume 10.38 Å³/atom (diffraction)."], "notes_on_the_results": {"notes": ["Through its 4 O, B shares corners with 4 P. Through its 4 O, P shares corners with 4 B.", "The formation energy is relative to α-rhombohedral B, black P (measured enthalpies usually start from red P or else from white P, which lies higher) and O₂ molecules.", "Another structure of this formula, a measured one (COD 8103470) in space group P3_121, lies 27 meV per atom above the crystal.", "The relaxed crystal is itself among the listed phases, one from the Materials Project, and the Materials Project or the COD lists a sample in its space group.", "No moments survive from a start with parallel spins.", "The band gap is indirect, from the zone-boundary point k = (0, 0, 1) to Γ. The least direct gap lies at Γ. Here k is in the reciprocal axes of the conventional cell."]}, "run_times": {"relaxation_and_ground_state": ["r²SCAN single point, 2 runs (6 atoms): 6 s (576 k-points) and 7 s (144 k-points, spin-polarised) on 4 vCPUs (AMD EPYC).", "r²SCAN relaxation (6 atoms, 144 k-points, 6 steps): 7 s on 4 vCPUs (AMD EPYC).", "r²SCAN single point with band energies, 2 runs (6 atoms, 144 k-points): 6 s (bands at 126 k-points) and 6 s (bands at 21 k-points) on 4 vCPUs (AMD EPYC).", "Together these used 2.1 vCPU-minutes."]}}